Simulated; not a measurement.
{"formula": "As2O3", "space_group": "P2_1/c", "property": "a structure, formation energy and energy above competing phases from up to four learned potentials", "method": {"name": "a look by learned potentials, starting from the crystal as relaxed in r²SCAN+rVV10", "program": "UPET 0.3.1; MACE 0.3.16; ASE 3.30", "run_in": "the learned potential PET-MAD", "as_run": ["Learned potentials relaxed the crystal again, with its symmetry kept, so the structure and all values here come from their relaxations and not from DFT's. They give no moments and no gap. This is PET-MAD's structure."], "in_general": "Up to four learned potentials, and not DFT, relax the crystal, its elements and its likeliest competing phases: PET-MAD 1.6 and PET-OMATPES, which learned r²SCAN, and PET-OMat and MACE-MPA-0, which learned PBE. The first that suits it gives the values. None has dispersion or tells magnetic orders apart. For nine in ten dense, nonmagnetic crystals, volume was within 1% of r²SCAN's, and energy above competing phases within 25 meV per atom. ASE relaxes each structure, and our own scripts compare their energies. A gas is taken as a solid, with a fixed correction to r²SCAN's gas in the potentials that learned that functional.", "caveats": ["This crystal's bonds form no network in three dimensions. If its parts are held together only weakly, the volume can be far off, since the energy then changes little with the gaps between them and no potential has dispersion."]}, "notes": ["potential | learned from | space group | volume (Å³ per atom) | formation energy (eV per atom) | height above the lowest mixture (meV per atom) | height above the formula's lowest other listed structure (meV per atom)", "Fixed settings of the potentials' relaxations of a crystal and its competing phases, unless a run says otherwise: BFGS moves the atoms and the cell together, in steps of up to 0.15 Å, until the forces are under 0.003 eV/Å or ten energies in a row lie within 0.04 meV per atom. It stops after 300 steps, or fewer in a cell of over 20 atoms, and has then settled only if its energy moved by under 2 meV per atom in the last fifth of those steps."], "caution": "Some of these results are doubtful; see the notes after them.", "structure": {"cell": {"a": 4.525, "b": 12.846, "c": 6.68, "beta": 127.92}, "sites": [["As", "4e", 0.1551, 0.1481, 0.1493], ["As", "4e", 0.2852, 0.099, 0.7412], ["O", "4e", -0.0005, 0.5998, 0.6564], ["O", "4e", 0.1408, 0.2177, 0.5678], ["O", "4e", 0.313, 0.6399, 0.4491]], "relaxed_in": "r²SCAN+rVV10", "starting_structure": "a measured one from the Crystallography Open Database"}, "values": {"volume_in_a_learned_potential_at_its_own_relaxed_structure_in_Å³_per_atom": 16.29, "formation_energy_in_a_learned_potential_at_its_own_relaxed_structures_in_eV_per_atom": -1.252, "energy_above_competing_phases_in_a_learned_potential_at_its_own_relaxed_structures_in_meV_per_atom": 6}, "notes_on_the_results": {"notes": ["Learned potentials relaxed the crystal again, with its symmetry kept, so the structure and all values here come from their relaxations and not from DFT's. They give no moments and no gap. This is PET-MAD's structure.", "Relaxed As₂O₃: space group P2_1/c, 20 atoms in the primitive cell, 16.29 Å³ per atom, 4.03 g/cm³", "{\"group\": \"P2_1/c\", \"cell\": {\"a\": 4.574, \"b\": 13.146, \"c\": 6.812, \"beta\": 127.32}, \"sites\": [[\"As\", \"4e\", 0.1502, 0.1531, 0.1434], [\"As\", \"4e\", 0.296, 0.1024, 0.7499], [\"O\", \"4e\", -0.0099, 0.6064, 0.6524], [\"O\", \"4e\", 0.1452, 0.2153, 0.5697], [\"O\", \"4e\", 0.3122, 0.6468, 0.454]]}", "Neighbours: As1 has 3 O (1 at 1.79, 1 at 1.80 and 1 at 1.81 Å) [AsO₃ trigonal pyramid]. As2 has 3 O (1 at 1.78, 1 at 1.79 and 1 at 1.80 Å) [AsO₃ trigonal pyramid]. O1 has 2 As at 1.79 and 1.81 Å (125° apart). O2 has 2 As at 1.78 and 1.80 Å (133° apart). O3 has 2 As at 1.79 and 1.80 Å (125° apart).", "The strongest bonds, judged by their lengths, form layers, and the shortest contact between those is As–O at 3.50 Å.", "PET-MAD | r²SCAN | P2_1/c | 16.29 | −1.252 | −107 | 6", "PET-OMATPES | r²SCAN | P2_1/c | 15.90 | −1.245 | −119 | 4", "PET-OMat | PBE | P2_1/c | 18.53 | −1.190 | −100 | 11", "MACE-MPA-0 | PBE | P2_1/c | 18.49 | −1.150 | −109 | 5", "Each potential's energies are on its own scale. It relaxed the elements too, and the listed phases that were likeliest to compete: 2 compounds of other formulas and 3 other structures of this formula. In PET-MAD the energy above these competing phases is 6 meV per atom, which is the height above the lowest other listed structure.", "In each potential, the lowest mixture is 94% As₄O₇ (structure by analogy, space group P2_1/c) and 6% elemental As (space group R-3m), by atoms. In PET-MAD, PET-OMATPES and MACE-MPA-0, the formula's lowest other listed structure is As₂O₃ (from the Materials Project, space group P2_1/c). In PET-OMat, it is As₄O₆ (space group Fd-3m).", "In PET-OMat and MACE-MPA-0, which learned PBE, the volume is at least 13% larger than in PET-MAD and PET-OMATPES, which learned r²SCAN, where about 2% is usual. This crystal's bonds form no network in three dimensions. If its parts are held together only weakly, the volume can be far off, since the energy then changes little with the gaps between them and no potential has dispersion.", "Relaxing the crystal took 25 steps in PET-MAD, 26 steps in PET-OMATPES (from PET-MAD's result), 46 steps in PET-OMat and 53 steps in MACE-MPA-0."]}, "run_times": {"this_calculation": ["The learned potentials MACE-MPA-0, PET-MAD, PET-OMat and PET-OMATPES, relaxation in each, 10 runs: from 37 s (20 atoms) to 2.5 min (44 atoms) on 4 vCPUs (AMD EPYC), summing to 10 min."]}}